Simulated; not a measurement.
{"material": "amorphous SiO₂/largely crystalline HfO₂ with an oxide layer of 75% Be and 25% Ge", "family": "dipole layers between amorphous silica and largely crystalline hafnia", "design": {"dopant": "Be", "codopant": "Ge", "share": 25}, "added_cations_1e14_per_cm2": {"Be": 5.44, "Ge": 1.81}, "method": "Learned potentials made this structure. NEP89 quenched the two films, and PET-MAD relaxed them, and then, with every mass set to 25 u, melted the middle of the stack at 5000 K, held it at 3200 K for 4.5 ps, cooled it to 1400 K in 9 ps and then to 100 K, and relaxed it. r²SCAN at 500 eV (PAW, Γ point, dipole correction) then relaxed it for up to 12 steps, towards 0.12 eV/Å. Atoms tagged 0 stayed where the potentials put them, and those tagged 2 moved as one body. The undoped stacks' and crystalline oxides' values were calculated beforehand in the DFT code, with the same PAW files. A threshold shift is the vacuum step of a blank, which is the same stack with a layer of HfO₂, less this stack's.", "check_against_measurements": "This method missed its check: for six elements, differences between mean shifts were 0.32 V off, where 0.25 was allowed and predicting no change gives 0.44. That supports a large change's direction, and not its size. The other quantities are unchecked. No measured shift was compared for Be. No measured shift was compared for Ge.", "limits": "There is no silicon channel, gate metal or fixed charge, and the layer was put at the interface by hand. The potentials have no explicit long-range electrostatics. PET-MAD's energies favour large dipoles more than r²SCAN's do, so it probably exaggerates differences between layers. The slab's free faces can set its gap. The melt's height is fixed by an assumed volume for each oxide, which the added thickness mostly repeats.", "note": "This is one small glass. Its step scatters from glass to glass by 0.6 to 1.2 V, depending on the layer, so only the mean of many is a prediction. A state's shares are as the DFT code divides it among the atoms, and another division would give other shares.", "zero_of_the_shifts": "The blank only adds HfO₂ to HfO₂, which should shift nothing, yet its vacuum step lies 0.26 ± 0.05 V from that of the stack with no layer, for an unknown cause. So the zero of these shifts is unsure by about that much, and those from the blank were mostly more negative than the measured ones.", "threshold_shift_of_all_cells_V": {"mean": 0.095, "standard_error": 0.079, "cells": 124, "mean_from_the_stack_with_no_layer": 0.355}, "r2SCAN": {"vacuum_step_hafnia_less_silica_eV": -2.132, "slab_gap_eV": 4.112, "highest_filled_state_shares": {"O": 0.94, "Si": 0.0, "Hf": 0.04, "Be": 0.02, "Ge": 0.0}, "lowest_empty_state_shares": {"O": 0.4, "Si": 0.0, "Hf": 0.59, "Be": 0.0, "Ge": 0.0}, "threshold_shift_V": 0.452, "largest_force_left_eV_per_angstrom": 0.09, "dopants": {"Be": {"effective_coordination_number": 3.32, "oxygen_bond_angstrom": 1.593, "share_of_its_oxygens_on_Si": 0.12, "share_of_its_oxygens_on_Hf": 0.81}, "Ge": {"effective_coordination_number": 4.34, "oxygen_bond_angstrom": 1.791, "share_of_its_oxygens_on_Si": 0.56, "share_of_its_oxygens_on_Hf": 0.56}}, "Si_O_Si_bridges": 41, "oxygens_on_one_Si": 14, "O_O_bonds": 0}, "structure_from_the_learned_potentials": {"cell_angstrom": [10.5, 10.5, 28.0], "elements": "O O Si O O Si O Si Si O O O Si O O O O O O O O O O Si O O O O O Si Si O Si Si O O O O Si O O O O Si Si O Si Si Si O O Si Si O Si O O O Si O O O Si O Si O O Si O O O Si O O Hf O O O Hf O Hf O O O O O O Hf O O Hf O O O O O Hf O Hf O Hf O Hf O Hf Hf O Hf Hf Hf O Hf O O Hf O O Hf O Hf O Hf O O O O O O O O Hf Hf O Hf O O O O Hf O Hf O O O O O O Be O Be O Be Be Ge O O O Be O O Be Ge", "tags": "101110010000011110111100011001100101111000100010100000101101001000011010121221211211122112111121122211222212222121212122112212211112111222211212111111111111111111", "positions_angstrom": [[9.276, 7.296, 10.448], [4.267, 9.809, 8.89], [2.461, 2.42, 11.526], [1.865, 1.424, 16.789], [0.88, 2.381, 12.004], [1.011, 0.326, 6.842], [6.202, 9.382, 6.969], [7.528, 0.451, 11.99], [4.406, 6.244, 7.311], [1.91, 1.123, 5.741], [3.037, 5.492, 7.702], [6.726, 3.792, 5.282], [10.164, 8.204, 6.73], [1.26, 6.426, 9.937], [8.694, 0.886, 12.986], [3.744, 10.118, 12.586], [6.894, 1.661, 11.122], [7.624, 4.59, 7.7], [2.285, 9.281, 10.666], [7.347, 7.697, 11.991], [3.48, 2.142, 12.845], [2.77, 1.319, 10.318], [8.337, 10.475, 7.96], [10.288, 6.881, 9.271], [7.386, 8.302, 9.008], [1.538, 3.92, 9.292], [8.133, 9.847, 10.953], [5.408, 3.419, 7.563], [9.9, 5.67, 8.265], [2.576, 9.076, 12.288], [7.694, 7.626, 13.598], [10.489, 1.35, 7.548], [3.357, 1.663, 6.268], [1.546, 4.93, 10.56], [8.288, 2.269, 6.628], [9.888, 3.913, 13.834], [2.781, 4.06, 11.32], [0.343, 4.875, 11.618], [7.983, 8.28, 10.576], [9.252, 4.658, 5.778], [2.946, 2.609, 7.549], [0.332, 9.541, 6.116], [10.172, 0.825, 15.122], [2.288, 4.052, 7.877], [7.985, 3.82, 6.309], [8.599, 2.178, 9.264], [7.774, 2.825, 10.474], [4.647, 9.438, 7.348], [2.788, 10.332, 9.499], [0.233, 6.815, 6.095], [1.908, 10.267, 8.067], [6.268, 4.406, 8.553], [8.918, 1.454, 7.866], [4.84, 5.424, 5.945], [10.222, 3.546, 12.307], [10.433, 8.205, 8.344], [3.032, 7.542, 12.678], [6.661, 3.925, 10.02], [7.622, 9.087, 7.623], [1.333, 9.39, 13.295], [4.16, 0.255, 6.495], [5.475, 5.844, 8.52], [6.277, 9.803, 15.325], [4.175, 7.852, 7.101], [10.364, 5.351, 6.733], [8.543, 8.26, 6.57], [1.026, 4.237, 6.876], [2.978, 6.708, 14.088], [6.596, 8.478, 14.46], [4.233, 2.712, 5.351], [6.216, 0.012, 12.823], [5.255, 3.833, 5.967], [7.546, 6.025, 13.97], [6.533, 0.627, 22.658], [6.78, 2.492, 18.616], [6.536, 4.127, 22.668], [1.282, 0.625, 22.659], [8.561, 9.872, 18.024], [2.577, 9.368, 22.29], [0.089, 7.252, 19.093], [9.453, 5.811, 18.253], [9.303, 2.375, 20.899], [5.588, 0.689, 19.016], [0.779, 9.163, 16.662], [6.256, 5.696, 16.464], [8.974, 7.627, 22.711], [6.581, 5.874, 20.706], [6.213, 5.787, 18.474], [5.275, 3.971, 18.955], [6.578, 9.377, 20.701], [0.451, 4.792, 15.287], [0.137, 0.693, 18.968], [3.956, 5.856, 17.767], [5.364, 7.662, 18.989], [6.582, 2.383, 20.704], [0.013, 4.219, 19.12], [1.239, 2.521, 18.494], [1.33, 5.871, 20.706], [2.58, 2.371, 22.292], [6.534, 7.628, 22.66], [6.997, 9.044, 18.636], [7.791, 4.454, 18.495], [7.829, 9.374, 22.285], [4.05, 9.37, 20.899], [10.416, 0.625, 21.185], [7.83, 2.373, 22.289], [6.004, 9.108, 16.832], [7.83, 5.874, 22.292], [2.578, 5.869, 22.294], [10.415, 7.624, 21.186], [3.723, 7.621, 22.717], [3.696, 3.496, 14.605], [3.728, 4.119, 22.718], [7.375, 0.552, 15.287], [5.164, 7.621, 21.189], [7.835, 7.156, 18.47], [4.052, 5.871, 20.906], [4.146, 7.889, 17.159], [1.281, 7.621, 22.662], [10.418, 4.124, 21.189], [5.918, 1.946, 16.929], [1.68, 9.743, 18.33], [8.974, 0.621, 22.71], [9.301, 9.375, 20.893], [2.605, 3.982, 18.712], [3.722, 0.616, 22.712], [1.332, 2.381, 20.705], [1.444, 6.249, 14.401], [8.554, 1.949, 17.859], [2.61, 7.895, 18.541], [1.968, 5.98, 18.723], [5.169, 4.123, 21.193], [2.766, 1.044, 18.969], [4.018, 1.179, 17.396], [1.734, 3.222, 14.846], [4.054, 2.374, 20.905], [1.328, 9.372, 20.703], [8.978, 4.122, 22.712], [5.164, 0.621, 21.187], [9.125, 5.577, 16.184], [0.134, 9.381, 14.823], [1.285, 4.124, 22.667], [3.873, 5.34, 14.048], [9.302, 5.874, 20.902], [10.464, 3.079, 16.62], [8.817, 3.373, 11.54], [9.112, 8.281, 14.117], [9.285, 0.636, 18.188], [0.863, 5.704, 17.143], [0.842, 2.002, 15.704], [3.457, 9.782, 17.264], [6.547, 2.099, 15.487], [3.925, 4.224, 17.866], [4.748, 0.798, 13.404], [4.803, 0.01, 15.076], [3.517, 7.587, 15.344], [3.883, 3.262, 16.586], [8.936, 2.868, 16.688], [5.426, 2.338, 14.31], [7.734, 3.328, 15.646], [8.73, 0.91, 14.466], [7.571, 5.135, 15.469]]}, "structure_after_r2SCAN": {"cell_angstrom": [10.5, 10.5, 28.0], "elements": "O O Si O O Si O Si Si O O O Si O O O O O O O O O O Si O O O O O Si Si O Si Si O O O O Si O O O O Si Si O Si Si Si O O Si Si O Si O O O Si O O O Si O Si O O Si O O O Si O O Hf O O O Hf O Hf O O O O O O Hf O O Hf O O O O O Hf O Hf O Hf O Hf O Hf Hf O Hf Hf Hf O Hf O O Hf O O Hf O Hf O Hf O O O O O O O O Hf Hf O Hf O O O O Hf O Hf O O O O O O Be O Be O Be Be Ge O O O Be O O Be Ge", "tags": "101110010000011110111100011001100101111000100010100000101101001000011010121221211211122112111121122211222212222121212122112212211112111222211212111111111111111111", "positions_angstrom": [[9.274, 7.247, 10.446], [4.267, 9.809, 8.89], [2.254, 2.238, 11.489], [1.805, 1.107, 16.446], [0.652, 2.164, 11.875], [1.011, 0.326, 6.842], [6.202, 9.382, 6.969], [7.421, 0.318, 11.873], [4.406, 6.244, 7.311], [1.91, 1.123, 5.741], [3.037, 5.492, 7.702], [6.726, 3.792, 5.282], [10.164, 8.204, 6.73], [1.204, 6.348, 10.01], [8.501, 0.904, 12.878], [3.668, 9.803, 12.43], [6.748, 1.431, 10.901], [7.624, 4.59, 7.7], [2.208, 9.096, 10.505], [7.184, 7.482, 11.803], [3.286, 1.824, 12.748], [2.649, 1.197, 10.28], [8.337, 10.475, 7.96], [10.288, 6.881, 9.271], [7.386, 8.302, 9.008], [1.55, 3.87, 9.28], [8.191, 9.699, 10.997], [5.408, 3.419, 7.563], [9.9, 5.67, 8.265], [2.5, 8.777, 12.096], [7.549, 7.324, 13.39], [10.489, 1.35, 7.548], [3.357, 1.663, 6.268], [1.407, 4.816, 10.577], [8.288, 2.269, 6.628], [9.707, 3.679, 13.723], [2.551, 3.892, 11.432], [0.085, 4.658, 11.462], [7.954, 8.178, 10.54], [9.252, 4.658, 5.778], [2.946, 2.609, 7.549], [0.332, 9.541, 6.116], [10.076, 0.481, 14.906], [2.288, 4.052, 7.877], [7.985, 3.82, 6.309], [8.599, 2.178, 9.264], [7.608, 2.688, 10.412], [4.647, 9.438, 7.348], [2.758, 10.242, 9.469], [0.233, 6.815, 6.095], [1.908, 10.267, 8.067], [6.268, 4.406, 8.553], [8.918, 1.454, 7.866], [4.84, 5.424, 5.945], [10.001, 3.329, 12.188], [10.433, 8.205, 8.344], [2.966, 7.233, 12.414], [6.538, 3.834, 10.004], [7.622, 9.087, 7.623], [1.251, 9.057, 13.102], [4.16, 0.255, 6.495], [5.475, 5.844, 8.52], [6.144, 9.462, 15.112], [4.175, 7.852, 7.101], [10.364, 5.351, 6.733], [8.543, 8.26, 6.57], [1.026, 4.237, 6.876], [2.917, 6.394, 13.82], [6.426, 8.135, 14.247], [4.233, 2.712, 5.351], [6.116, -0.248, 12.632], [5.255, 3.833, 5.967], [7.447, 5.71, 13.694], [6.364, 0.191, 22.347], [6.651, 2.071, 18.317], [6.367, 3.691, 22.357], [1.112, 0.189, 22.348], [8.386, 9.488, 17.718], [2.408, 8.932, 21.979], [-0.052, 6.854, 18.813], [9.309, 5.408, 17.982], [9.134, 1.939, 20.588], [5.408, 0.286, 18.722], [0.628, 8.757, 16.426], [6.164, 5.264, 16.146], [8.805, 7.191, 22.4], [6.412, 5.438, 20.395], [6.069, 5.354, 18.14], [5.127, 3.548, 18.655], [6.409, 8.941, 20.39], [0.4, 4.499, 15.061], [-0.016, 0.265, 18.65], [3.829, 5.439, 17.46], [5.227, 7.23, 18.694], [6.413, 1.948, 20.393], [-0.129, 3.802, 18.818], [1.103, 2.098, 18.18], [1.16, 5.435, 20.395], [2.411, 1.935, 21.981], [6.364, 7.192, 22.349], [6.874, 8.605, 18.355], [7.651, 4.035, 18.192], [7.66, 8.938, 21.974], [3.88, 8.934, 20.588], [10.246, 0.189, 20.874], [7.661, 1.937, 21.978], [5.843, 8.735, 16.593], [7.661, 5.438, 21.98], [2.409, 5.433, 21.983], [10.246, 7.188, 20.874], [3.554, 7.185, 22.406], [3.621, 3.218, 14.361], [3.559, 3.684, 22.407], [7.268, 0.171, 15.082], [4.995, 7.186, 20.878], [7.69, 6.732, 18.177], [3.883, 5.436, 20.595], [4.01, 7.512, 16.905], [1.112, 7.185, 22.35], [10.249, 3.688, 20.878], [5.795, 1.546, 16.649], [1.543, 9.291, 18.105], [8.805, 0.186, 22.399], [9.132, 8.939, 20.582], [2.469, 3.56, 18.418], [3.553, 0.18, 22.401], [1.163, 1.945, 20.394], [1.383, 5.922, 14.11], [8.442, 1.558, 17.558], [2.498, 7.467, 18.31], [1.856, 5.556, 18.455], [5.0, 3.688, 20.882], [2.595, 0.605, 18.658], [3.876, 0.757, 17.069], [1.645, 2.96, 14.587], [3.885, 1.938, 20.594], [1.159, 8.936, 20.392], [8.808, 3.686, 22.401], [4.994, 0.186, 20.876], [9.009, 5.212, 15.931], [0.018, 9.038, 14.599], [1.116, 3.688, 22.356], [3.851, 5.06, 13.819], [9.133, 5.438, 20.591], [10.37, 2.724, 16.359], [8.533, 3.231, 11.566], [8.959, 7.997, 13.9], [9.159, 0.231, 17.833], [0.747, 5.366, 16.885], [0.755, 1.697, 15.416], [3.27, 9.362, 16.98], [6.445, 1.755, 15.229], [3.793, 3.808, 17.585], [4.637, 0.51, 13.217], [4.68, -0.281, 14.898], [3.414, 7.286, 15.076], [3.796, 2.89, 16.303], [8.841, 2.516, 16.425], [5.345, 2.038, 14.052], [7.642, 2.941, 15.38], [8.617, 0.617, 14.319], [7.5, 4.742, 15.146]]}, "run_times": ["melt and quench of 2 cells with the learned potential PET-MAD, 64 runs (162 atoms): 2,275 to 5,627 s each on 4 vCPUs (AMD EPYC, Intel Xeon).", "r²SCAN relaxation, 128 runs (162 atoms): 109 to 960 s each on 16 vCPUs (AMD EPYC, Intel Xeon).", "HSE06 single point, 4 runs (162 atoms): 334 to 816 s each on 16 vCPUs (AMD EPYC, Intel Xeon)."]}